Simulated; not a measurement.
{"formula": "Bi10O12(SeO4)3", "space_group": "C2", "property": "point defect", "of": {"defect": "N on O's site", "site": ["O", "4c", 0.1686, 0.7366, 0.9735]}, "method": {"name": "HSE06 supercell at one k-point, with the atoms held where r²SCAN left them after a search in PBEsol, and corrected for its size", "program": "VASP 6.6.1, with our DFT code for the band gap and the permittivities, and pydefect 0.10.1 for the correction"}, "notes": ["Charges from +1 to −1 were calculated, in a supercell of 74 atoms whose images lie 10.2 Å apart. There, at one mean-value k-point, away from Γ, VASP relaxed eleven defect structures with PBEsol, and then, with r²SCAN, the best at each charge that the defect held. A relaxation stops, often at its first step in the second functional, once it is predicted to gain under 4 meV more in the first or 8 meV in the second, and that gain is counted. One that runs out of steps may have up to 50 meV left. The size correction (after Kumagai and Oba) uses a static permittivity of 20 to 44 by axis. Of three sites it is on the one that is lowest at a charge of −1, by 0.41 and 0.52 eV in PBEsol. Its other charges were started only there, and on another site its levels may differ. Of the 13 sites that O has, only three were calculated.", "Only the nearest neighbours are listed, so longer bonds may be left out.", "The remaining notes are on the crystal's structure and ground state.", "With spin–orbit coupling a gap in r²SCAN is usually too narrow, so it needn't be nearer the real one than the gap without."], "caution": "Some of these results are doubtful; see the notes after them.", "structure": {"cell": {"a": 23.791, "b": 5.706, "c": 8.502, "beta": 97}, "sites": [["Bi", "4c", 0.0347, 0, 0.3156], ["Bi", "4c", 0.077, 0.4985, 0.5877], ["Bi", "4c", 0.1463, 0.4959, 0.2398], ["Bi", "4c", 0.1933, 0.9236, 0.5443], ["Bi", "4c", 0.2412, 0.4961, 0.8152], ["Se", "2a", 0, 0.4875, 0], ["Se", "4c", 0.1304, 0.9728, 0.9177], ["O", "2b", 0, 0.2064, 0.5], ["O", "2b", 0, 0.7231, 0.5], ["O", "4c", 0.0201, 0.3278, 0.8553], ["O", "4c", 0.0526, 0.6543, 0.079], ["O", "4c", 0.0798, 0.9031, 0.7759], ["O", "4c", 0.1007, 0.274, 0.3942], ["O", "4c", 0.1077, 0.7578, 0.4154], ["O", "4c", 0.1127, 0.0972, 0.0794], ["O", "4c", 0.1686, 0.7366, 0.9735], ["O", "4c", 0.1739, 0.1518, 0.8371], ["O", "4c", 0.1771, 0.5726, 0.6336], ["O", "4c", 0.2207, 0.7593, 0.3395], ["O", "4c", 0.2235, 0.2758, 0.3129]], "relaxed_in": "r²SCAN", "starting_structure": "a guess, made by putting other elements into another crystal's structure, and relaxing or resizing it with learned potentials"}, "values": {"host_band_gap_eV": 3.91, "stable_charges": [1, 0, -1], "transition_levels": [{"charges": "+1/0", "above_valence_band_eV": 1.03, "below_conduction_band_eV": 2.88}, {"charges": "0/-1", "above_valence_band_eV": 1.14, "below_conduction_band_eV": 2.77}]}, "ground_state": {"method": "r²SCAN", "program": "our DFT code", "energy_above_hull_meV_per_atom": 0, "magnetic_order": "none"}, "notes_on_the_results": {"notes": ["VASP then ran HSE06 on four of the defect's structures and on the perfect cell, with the atoms held. Those are the states that were stable in r²SCAN or might become so, and the hybrid hasn't tested any other charge. The valence-band top is the perfect cell's highest level, moved by r²SCAN's step from its k-point to the true top, and the gap of 3.9 eV is HSE06's by our DFT code. These values leave out spin–orbit coupling, which narrows the ground state's gap by 0.28 eV.", "As the Fermi level rises through the gap, the defect's charge goes from +1 to 0, then −1. (+1/0) lies 1.03 eV above the valence-band top and 2.88 eV below the conduction-band bottom. (0/−1) lies 1.14 eV above the valence-band top and 2.77 eV below the conduction-band bottom.", "Counting from the valence-band top, the study from r²SCAN's energies, in the same gap, has (+1/0) at 1.11 eV; (0/−1) at 1.23 eV.", "At a charge of −1, it has 1 Se at 1.70 Å, where O had 1 Se at 1.66 Å. At a charge of 0, with one unpaired electron and 47% of the atoms' spin on one N, it has 1 Se at 1.75 Å, where O had 1 Se at 1.66 Å, and lies 0.3 Å off the site. At a charge of +1, it has 1 Se at 1.78 Å and 1 Bi at 2.20 Å, where O had 1 Se at 1.66 Å, and lies 0.5 Å off the site.", "At a charge of 0, HSE06 leaves a force of 0.8 eV/Å, net of any in the perfect cell, on an atom, so that state might gain up to some tenths of an eV by relaxing.", "The charge 0 is stable by only 0.05 eV, which is within this method's error, so it may not be stable at all. In such a compound of Bi, HSE06's gap may be too wide as well as too narrow, and the levels' depths err with it.", "The remaining notes are on the crystal's structure and ground state.", "The ground state's band edges weren't searched for again with spin–orbit coupling, so its gap with that may be too wide.", "Without spin–orbit coupling, a wide gap in r²SCAN of an oxide of Bi is typically within about 10% of the measured edge of absorption."], "on_the_method": {"known_error": "Only two deep acceptors' levels were checked, which were 0.06 and 0.13 eV deeper than measured."}}, "run_times": {"this_property": ["Our DFT code, r²SCAN single point, 2 runs (37 atoms): 15 s (25 k-points) and 37 s (80 k-points) on 16 vCPUs (AMD EPYC).", "Our DFT code, HSE06 single point with band energies (37 atoms, 15 k-points, bands at 6 k-points): 19 min on 16 vCPUs (Intel Xeon).", "Our DFT code, r²SCAN single point with band energies (37 atoms, 36 k-points, bands at 4 k-points): 30 s on 16 vCPUs (Intel Xeon).", "Our DFT code, r²SCAN DFPT Γ-point phonons, permittivity and Born charges with their ground state (37 atoms, 25 k-points, further k-points of its own for the field's response): 4.6 min on 16 vCPUs (AMD EPYC).", "Our DFT code, r²SCAN DFPT Γ-point phonons with their ground state (37 atoms, 80 k-points): 14 min on 16 vCPUs (AMD EPYC).", "pydefect, finite-size charge corrections, 19 runs: 2 to 3 s each on 4 vCPUs, summing to 41 s.", "Its runs, timed or not, include those on the perfect crystal, and the semilocal search for the defect's structures."]}}